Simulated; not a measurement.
{"formula": "ScGeSbO6", "space_group": "P4_2nm", "property": "point defect", "of": {"defect": "Ge on Sc's site"}, "method": {"name": "r²SCAN supercell at one k-point, searched from several starting structures in PBEsol, corrected for its size, and set against HSE06's band edges", "program": "VASP 6.6.1, with our DFT code for the band edges and the permittivity, and pydefect 0.10.1 for the correction"}, "notes": ["Charges from +1 to −1 were calculated, in a supercell of 90 atoms whose images lie 10.3 Å apart. There, at one mean-value k-point, away from Γ, VASP relaxed ten defect structures with PBEsol, and then, with r²SCAN, the best at each charge that the defect held. A relaxation stops, often at its first step in the second functional, once it is predicted to gain under 4 meV more in the first or 8 meV in the second, and that gain is counted. One that runs out of steps may have up to 50 meV left. The size correction (after Kumagai and Oba) uses a static permittivity of 12.4 to 14.9 by axis.", "The remaining notes are on the crystal's structure and ground state.", "The gap in r²SCAN is typically 20 to 30% too narrow, by our tests."], "caution": "Some of these results are doubtful; see the notes after them.", "values": {"host_band_gap_eV": 3.79, "stable_charges": [1, 0], "further_charges_may_be_stable": true, "transition_levels": [{"charges": "+1/0", "above_valence_band_eV": null, "below_conduction_band_eV": null}], "formation_energy_with_fermi_level_at_valence_band_top_eV": {"+1": -2.47, "0": null}, "formation_energy_with_fermi_level_in_mid_gap_eV": -0.57, "growth_for_these_energies": {"favours_the_defect": "most", "chemical_potentials_from_elements_at_0_K_eV": {"Ge": -1.53, "Sc": -6.91}, "in_equilibrium_with": ["the phases into which the crystal would decompose, in its place", "solid GeO₂ from the Materials Project", "solid ScSbO₄ from OQMD", "solid SbO₂ from the Materials Project"]}, "opposite_growth": {"chemical_potentials_from_elements_at_0_K_eV": {"Ge": -3.25, "Sc": -8.14}, "in_equilibrium_with": ["the phases into which the crystal would decompose, in its place", "O₂ gas at 1000 K and 1 bar", "solid GeO₂ from the Materials Project", "solid Sc₂Ge₂O₇ from the Materials Project"], "adds_to_formation_energy_eV": 0.5}, "unpaired_electrons": {"+1": 0, "0": 1}}, "structure": {"cell": {"a": 4.631, "c": 9.16}, "sites": [["Sc", "2a", 0, 0, 0], ["Ge", "2a", 0, 0, 0.332], ["Sb", "2a", 0, 0, 0.6668], ["O", "4c", 0.184, 0.184, 0.4934], ["O", "4c", 0.1955, 0.1955, 0.1784], ["O", "4c", 0.2069, 0.2069, 0.8257]], "relaxed_in": "r²SCAN", "starting_structure": "a calculated one from the Alexandria database"}, "ground_state": {"method": "r²SCAN", "program": "our DFT code", "energy_above_hull_meV_per_atom": 48, "magnetic_order": "none"}, "notes_on_the_results": {"notes": ["Aligned by the mean electrostatic potential, HSE06's valence-band top lies 0.85 eV below r²SCAN's, and its conduction-band bottom 0.33 eV above r²SCAN's, whose gap is 2.61 eV with the supercell's settings. These values leave out spin–orbit coupling, which hardly changes the ground state's gap. Unless it is said below, a deep level stays put while those edges move, so its depth changes by that edge's shift.", "It isn't known whether the defect can turn negative.", "At a charge of +1, it has 6 O at 1.93 Å, where Sc had 6 O at 2.08 Å. At a charge of 0 the defect has the localised electron. 29% of its orbital is on one Sb, with 45% in all on six O nearby. The Sb's 6 bonds to O, of 1.98 to 2.02 Å, lengthen by between 0.08 and 0.11 Å.", "These energies put the crystal 36 meV per atom above its competing phases of other formulas, so it is taken as level with them, which narrows the chemical potentials' range or fixes them.", "The following capture's numbers are only for information, and aren't settled, since the energy of one of its two charges isn't. At a charge of 0 the defect can capture a hole from the valence-band top, which frees 3.49 eV. The atoms then move, by 1.5 amu^½ Å in mass-weighted distance, and give 1.04 eV to phonons, so the emission peaks at 2.45 eV. Of that relaxation, 0.30 eV is the correction for the cell's size, mostly for the ions' polarisation beyond it. The motion and its forces are only those within the cell. By the forces that set off that motion, the phonons' mean energy is 76 meV, and so the Huang–Rhys factor is 14. That makes the band 0.66 eV wide at half its height in the cold, and 0.70 eV at 300 K. The two states' parabolas cross 1.4 eV up, which is the classical barrier to capture without light. Any error in HSE06's gap passes into these energies.", "At a charge of −1 the extra electrons spread widely from each of the search's usual starting structures that settled in PBEsol, whose conduction band lies too low. So four distorted starting structures were relaxed again at a k-point where that band lies 0.49 eV higher. None gave a settled structure with those electrons localised in the gap. A DX centre isn't ruled out.", "At a charge of 0 the electron is loosely trapped. In our tests such ones came out up to 1.1 eV deeper than in HSE06, so that charge's energy and levels aren't settled.", "These numbers aren't settled, and are only for information. With the Fermi level at the valence-band top, the formation energy came out at 1.02 eV at a charge of 0. A localised carrier's energy is from an orbital of the distorted cell without it, and moves with its band edge from r²SCAN to HSE06. Counted from the valence-band top, the runs put the level (+1/0) at 3.49 eV.", "O₂ is taken as no richer than at 1000 K and 1 bar, and all else is at 0 K. With the Fermi level less than 2.47 eV above the valence-band top its energy is below zero, so it would form until it had pushed the Fermi level back.", "Only the nearest neighbours are listed, so longer bonds may be left out. HSE06 often makes so wide a gap too narrow, by a few tenths of an eV or, in the widest, by over 2 eV, so levels may lie further from one edge or both than is given, and one just inside the true gap may be missed. The edges' error also passes into the formation energies of charged states, and of those with a shallow or localised carrier.", "The remaining notes are on the crystal's structure and ground state.", "The crystal lies 48 meV per atom above another structure of this formula, one from our own calculations in space group P321."], "on_the_method": {"known_error": "This sort of defect wasn't checked systematically, but donors' levels deeper than 0.1 eV were 0.4 eV from measured ones on average, and anion vacancies' 0.6 eV; formation energies were 0.5 eV off for Schottky and Frenkel pairs, nearly all in halides, and a like calculation of neutral oxygen vacancies was 0.8 eV off."}}, "run_times": {"this_property": ["Our DFT code, r²SCAN single point (18 atoms, 75 k-points): 6 s on 4 vCPUs (AMD EPYC).", "Our DFT code, HSE06 single point (18 atoms, 75 k-points): 30 s on 16 vCPUs (AMD EPYC).", "Our DFT code, r²SCAN single point with band energies (18 atoms, 128 k-points, bands at 4 k-points): 9 s on 4 vCPUs (AMD EPYC).", "Our DFT code, r²SCAN DFPT Γ-point phonons, permittivity and Born charges with their ground state (18 atoms, 64 k-points, further k-points of its own for the field's response): 41 s on 16 vCPUs (AMD EPYC).", "pydefect, finite-size charge corrections, 17 runs: 2 to 5 s each on 4 vCPUs (Intel Xeon), summing to 40 s.", "Its runs, timed or not, include those on the perfect crystal, and any on an element, but not those behind its hull of competing phases."]}}